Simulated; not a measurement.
{"formula": "Sr2CuGe", "space_group": "P2_1/m", "property": "electric field gradients and quadrupole couplings", "method": {"name": "r²SCAN", "program": "dft", "known_error": "In our tests on 74 crystals, none a known magnet or with a U, 83 quadrupole couplings lay typically 10% from the measured ones, but small ones can be far off, and in four salts with nearly degenerate d orbitals Fe's Mössbauer splittings were mostly 1.6 to 3 times too large."}, "notes": ["The gradients are for atoms at rest. Vzz is the tensor's principal value of largest size. A coupling is the size of eQVzz/h, for the isotope's tabulated quadrupole moment Q (Stone, IAEA, INDC(NDS)-0833, 2021). A site's number counts its element's sites in the structure's order.", "The gradients are those of the magnetic state, whose order, uneven filling of the orbitals or slight distortion can give a site a gradient or an asymmetry that the structure's symmetry forbids. Where it makes a site's atoms differ, the largest is given. An NQR line leaves out the hyperfine field of that order, which would split it."], "caution": "Some of these results are doubtful; see the notes after them.", "structure": {"cell": {"a": 6.279, "b": 4.433, "c": 8.921, "beta": 109.81}, "sites": [["Sr", "2e", 0.2064, 0.25, 0.4199], ["Sr", "2e", 0.7098, 0.25, 0.9407], ["Cu", "2e", 0.2003, 0.25, 0.7637], ["Ge", "2e", 0.6574, 0.25, 0.286]], "relaxed_in": "r²SCAN", "starting_structure": "a calculated one from the Alexandria database"}, "values": {"sites": {"Sr1": {"Vzz_1e21_V_per_m2": -2.29, "asymmetry": 0.28, "isotope": "87Sr", "quadrupole_coupling_size_MHz": 16.9, "highest_NQR_line_MHz": 2.8}, "Sr2": {"Vzz_1e21_V_per_m2": 2.73, "asymmetry": 0.84, "isotope": "87Sr", "quadrupole_coupling_size_MHz": 20.2, "highest_NQR_line_MHz": 3.16}, "Cu": {"Vzz_1e21_V_per_m2": -7.95, "asymmetry": 0.89, "Vzz_axis": "along b", "isotope": "63Cu", "quadrupole_coupling_size_MHz": 42.3, "highest_NQR_line_MHz": 23.8}, "Ge": {"Vzz_1e21_V_per_m2": 4.84, "asymmetry": 0.03, "isotope": "73Ge", "quadrupole_coupling_size_MHz": 22.9, "highest_NQR_line_MHz": 3.82}}}, "ground_state": {"method": "r²SCAN", "program": "dft", "energy_above_hull_meV_per_atom": 95, "magnetic_order": "ferromagnetic", "kind_of_order_is_decided_in_this_method": false}, "notes_on_the_results": {"notes": ["By Löwdin's projections, Cu's d orbitals hold 9.75 electrons, and dxy + dx²−y² − (dxz + dyz)/2 − dz² is +0.05, with z along the axis of Vzz. These counts move charge from anions to cations, so they compare only between sites with like neighbours, and to about 0.03 electron. A positive imbalance makes Vzz more positive, but uneven p orbitals, which aren't counted, often outweigh it.", "At Sr1, Sr2 and Ge, a coarser mesh of k-points may change the gradient by up to a quarter, or by 0.04 × 10²¹ V/m² where it is small.", "Where the asymmetry is near 1, Vzz's sign and axis say little.", "The remaining notes are on the crystal's structure and ground state.", "The magnetic order is undecided, since no order with opposed spins was tried. DFT often gives a metal weak moments that the real one lacks, so this one's may not be real."]}, "run_times": {"this_property": ["r²SCAN single point with electric field gradients, 2 runs (8 atoms, spin-polarised): 98 s (756 k-points) and 2.9 min (1,764 k-points) on 16 vCPUs (AMD EPYC).", "r²SCAN single point (8 atoms, 378 k-points, spin-polarised): 51 s on 16 vCPUs (AMD EPYC).", "Together these used 86 vCPU-minutes."]}}